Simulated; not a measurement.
{"subject": "Segregation of O to the coincidence interface of Cu(111) with Ti-terminated TiN(111)", "series": ["Guests at the coincidence interface of Cu(111) with Ti-terminated TiN(111), in which the guest changes", "O at the interfaces of Cu (fcc), in which the other material or the faces that meet changes"], "method": "Plane-wave PAW r²SCAN, at a cutoff of 540 eV, with no spin–orbit coupling, zero-point energy or entropy. The periodic cell has 147 sites and one guest for every 0.66 nm² of the interface, 8.8 Å from its images. Its size is fixed, and its second interface, whose atoms are held, is 14.7 Å away across the Cu. The learned potential PET-MAD proposed forms at the interface from 47 starts. r²SCAN relaxed 6 of those forms, mostly the likeliest to be lowest. The perfect crystal, in a cell of 108 sites, was searched likewise. The starts had the guest both on sites and in holes, and an atom that it replaces goes to the perfect crystal. A guest beside a vacancy wasn't tried, and a large one may lie lower there. Nor was it tried on the sites of the TiN or inside that, where it may lie lower. Relaxations ran to 0.015 eV/Å, looser than the program's default, on 6 k-points with a Gaussian smearing of 0.25 eV. Each energy is a single point on 35 k-points, at a smearing of 0.15 eV, with a search for lower electronic states, extrapolated to no smearing. In those the program solves a few k-points and interpolates to the rest, which isn't its default, and the search's trials take a coarser mesh. The other cells' meshes are about as dense. The other methods are such single points on r²SCAN's lowest structures, scaled to their own volume of Cu: PBEsol (510 eV, lengths × 0.9964) and RPBE (510 eV, lengths × 1.0269). Neighbours are an element's atoms up to 1.25 times as far as its nearest. A segregation energy is a form's energy less that of the guest's lowest form in the perfect crystal, so a negative one means that the interface binds it. Whether the guest would dissolve or precipitate isn't tested.", "known_errors": "In our tests on 6 cases at interfaces, twice the area moved the lowest segregation energy by 0.04 eV on average (8% of the mean size, and at most 0.11 eV), and the change in the work of separation by 0.07 eV on average (8% of the mean size, and at most 0.18 eV). Harder searches on other potentials found a form over 0.05 eV lower, in the bulk or at the interface, in none of 20 random cases, and on the faces in 4 of 20. None of those tests had a compound wire or SiO2. ", "lab_check": "Too few measurements could be compared to pass or fail our segregation energies at interfaces. Against the only one, a loosely measured enthalpy at Al's interface with Al₂O₃, r²SCAN bound the guest too weakly, by 57% of the measured size.", "clean_interface": {"method": "r²SCAN", "surface_cells_of_wire_and_partner": [4, 3], "angle_between_their_shortest_lattice_vectors_deg": 30.0, "wire_strain_percent": 0, "partner_principal_strains_percent": [-2.4, -2.4], "wire_thickness_A": 14.7, "partner_thickness_A": 9.6, "wire_atoms_in_a_full_layer": 12, "wire_atoms_added_at_the_interface": 0, "wires_outer_layers": [{"atoms": 12, "spacing_from_the_partners_first_layer_A": 2.27}], "pairs_across_the_interface": {"Cu-N": {"shortest_A": 3.52}, "Cu-Ti": {"shortest_A": 2.5, "within_3.5_A": {"pairs_per_nm2": 54.2, "mean_A": 2.87}}}, "work_of_separation_J_m2": 3.65, "work_of_parting_one_layer_within_the_wire_J_m2": 3.0, "found_by": "learned potentials' searches over translations and the number of the wire's atoms, with the lowest forms relaxed in r²SCAN. The orientation and termination were chosen, and the interface was kept sharp."}, "in_the_perfect_crystal": [{"form": "interstitial", "r²SCAN": {"nearest_site_of_the_clean_cell_A": 1.79, "guest_to_neighbours_A": {"Cu": [1.96, 1.96, 1.96, 1.96, 1.97, 1.97]}, "guest_Voronoi_volume_A3": 7.6, "largest_move_of_the_host_A": 0.18, "guest_Bader_charge_e": -1.17}}, {"form": "in place of Cu", "r²SCAN": {"site_without_the_guest": {"neighbours": "12 Cu at a mean 2.53 Å", "Voronoi_volume_A3": 11.4}, "guest_off_that_site_A": 0.98, "guest_to_neighbours_A": {"Cu": [2.0, 2.0, 2.0, 2.01]}, "guest_Voronoi_volume_A3": 10.8, "largest_move_of_the_host_A": 0.07, "guest_Bader_charge_e": -1.06, "above_the_lowest_eV": 0.28}}], "at_the_interface": [{"form": "interstitial, on the plane", "such_places_per_nm2": 4.52, "r²SCAN": {"nearest_site_of_the_clean_cell_A": 1.88, "guest_to_neighbours_A": {"Ti": [2.02, 2.02, 2.02], "Cu": [2.08, 2.09, 2.09]}, "guest_Voronoi_volume_A3": 8.9, "largest_move_of_the_host_A": 0.2, "guest_Bader_charge_e": -1.31, "segregation_energy_eV": -3.06}}, {"form": "interstitial, on the plane", "such_places_per_nm2": 4.52, "r²SCAN": {"nearest_site_of_the_clean_cell_A": 1.89, "guest_to_neighbours_A": {"Ti": [2.01, 2.01, 2.01], "Cu": [2.09, 2.09, 2.09]}, "guest_Voronoi_volume_A3": 8.8, "largest_move_of_the_host_A": 0.2, "guest_Bader_charge_e": -1.31, "segregation_energy_eV": -3.0}}, {"form": "off its site, on the plane, with one Cu site (the roomiest) left empty 1.8 Å away", "such_places_per_nm2": 13.55, "r²SCAN": {"site_without_the_guest": {"neighbours": "9 Cu at a mean 2.54 Å and 2 Ti at a mean 2.81 Å", "Voronoi_volume_A3": 12.5}, "guest_off_that_site_A": 1.84, "guest_to_neighbours_A": {"Ti": [1.95, 2.02, 2.05], "Cu": [2.0, 2.14]}, "guest_Voronoi_volume_A3": 11.0, "largest_move_of_the_host_A": 0.31, "guest_Bader_charge_e": -1.29, "segregation_energy_eV": -2.77}}, {"form": "interstitial, on the plane", "such_places_per_nm2": 13.55, "r²SCAN": {"nearest_site_of_the_clean_cell_A": 1.41, "guest_to_neighbours_A": {"Cu": [1.93, 2.03], "Ti": [1.98, 1.99, 2.0], "N": [2.39]}, "guest_Voronoi_volume_A3": 8.8, "largest_move_of_the_host_A": 0.55, "guest_Bader_charge_e": -1.28, "segregation_energy_eV": -2.66}}, {"form": "in place of Cu, on the plane", "such_places_per_nm2": 4.52, "r²SCAN": {"site_without_the_guest": {"neighbours": "9 Cu at a mean 2.55 Å and 3 Ti at a mean 2.75 Å", "Voronoi_volume_A3": 12.3}, "guest_off_that_site_A": 1.09, "guest_to_neighbours_A": {"Ti": [1.95, 1.95, 1.95], "Cu": [2.66, 2.68, 2.68, 2.95, 2.96, 2.97]}, "guest_Voronoi_volume_A3": 11.7, "largest_move_of_the_host_A": 0.06, "guest_Bader_charge_e": -1.25, "segregation_energy_eV": -2.35}}, {"form": "interstitial, 0.2 Å from the plane, towards the TiN", "such_places_per_nm2": 4.52, "r²SCAN": {"nearest_site_of_the_clean_cell_A": 1.3, "guest_to_neighbours_A": {"Cu": [1.84], "Ti": [1.91, 1.91, 1.91]}, "guest_Voronoi_volume_A3": 9.5, "largest_move_of_the_host_A": 0.54, "guest_Bader_charge_e": -1.28, "segregation_energy_eV": -2.33}}], "lowest_form": {"segregation_energy_eV": {"r²SCAN": -3.06, "PBEsol": -3.05, "RPBE": -2.86}, "agreement": "The methods agree on the sign. In r²SCAN, PBEsol and RPBE the interface binds the guest. They span 0.20 eV, or 7% of the largest."}, "cohesion": {"method": "The cell is parted between its two materials by 13 Å of vacuum, with a dipole correction, and relaxed. The change in the work of separation is the guest's energy on the faces less that in its lowest form at the interface (Rice and Wang's measure), so a positive one strengthens it and a negative one embrittles it. This is ideal brittle parting, with no plasticity, and it matters only as far as the guest gathers there. r²SCAN relaxed 4 of the potential's forms on the faces. The two materials stay joined at the cell's second interface.", "lab_check": "This sort missed its lab check, of the sign of a guest's effect on adhesion. With the guest in the lowest form that counted on either face, r²SCAN (in some cases r²SCAN+rVV10) had the right sign in 12 of 13 cases where it lowers a measured adhesion, and in 6 of 11 where it raises one (3 of 11 before we found values on oxides' faces unsound, and stopped counting them). With the guest kept on the wire's face those were 9 of 13 and 9 of 11. Most of the measurements are loose, and a bare face can be far more reactive than a real one.", "doubts": ["Some of these results are doubtful; see the notes after them."], "with_the_guest_on_the_face_of_the_wire": {"form": "added, 1.2 Å beyond the outermost plane of the face of Cu", "r²SCAN": {"guest_to_neighbours_A": {"Cu": [1.87, 1.87, 1.87]}, "largest_move_of_the_host_A": 0.14, "guest_Bader_charge_e": -1.01, "change_in_work_function_eV": 0.29, "segregation_energy_eV": -1.87}, "change_in_work_of_separation_eV_per_guest": {"r²SCAN": 1.2, "PBEsol": 1.05, "RPBE": 1.04}, "at_this_coverage": {"r²SCAN": {"J_m2": 0.29, "percent_of_the_clean_work": 7.9}}, "agreement": "The methods agree on the sign. In r²SCAN, PBEsol and RPBE it raises the work of this parting, which isn't the easiest. They span 0.16 eV, or 13% of the largest."}, "with_the_guest_on_the_face_of_the_other_material": {"form": "added, 1.1 Å beyond the outermost plane of the face of TiN", "r²SCAN": {"guest_to_neighbours_A": {"Ti": [1.96, 1.96, 1.96]}, "largest_move_of_the_host_A": 0.08, "guest_Bader_charge_e": -1.28, "change_in_work_function_eV": 0.01, "segregation_energy_eV": -5.59}, "change_in_work_of_separation_eV_per_guest": {"r²SCAN": -2.53, "PBEsol": -2.71, "RPBE": -2.58}, "at_this_coverage": {"r²SCAN": {"J_m2": -0.61, "percent_of_the_clean_work": -16.7}}, "agreement": "The methods agree on the sign. In r²SCAN, PBEsol and RPBE it lowers the work of separation of the interface. They span 0.18 eV, or 7% of the largest."}, "notes_on_the_results": {"doubts": ["In r²SCAN, PBEsol and RPBE, on the faces, the cell without the guest is magnetic, and the guest can change its moments.", "The clean Cu parts more easily within itself, so this isn't where the joint would break, and its own atoms may also gain by staying on the other face."]}}, "structure": {"about": "The lowest form at the interface, relaxed in r²SCAN, in Å, from the guest outwards. The interface is normal to z.", "cell": [[7.585, 4.379, 0.0], [-7.585, 4.379, 0.0], [0.0, 0.0, 24.258]], "atoms": "O 0.00 0.00 0.00; Ti -0.82 1.47 1.11; Ti 1.69 -0.03 1.11; Ti -0.86 -1.45 1.11; Cu -1.45 0.71 -1.32; Cu 0.11 -1.61 -1.32; Cu 1.34 0.90 -1.32; N -1.69 0.00 2.27; N 0.85 1.46 2.27; N 0.84 -1.47 2.27; Cu -2.54 -1.47 -1.12; Cu 0.00 2.94 -1.12; Cu 2.55 -1.47 -1.12; Ti 0.00 0.00 3.50; Ti 1.67 2.94 1.12; Ti -3.38 -0.03 1.12; Ti 1.71 -2.92 1.12; Cu -0.03 1.47 -3.29; Cu -1.25 -0.76 -3.29; Cu 1.29 -0.71 -3.29; Cu -2.41 2.94 -1.20; Cu -1.33 -3.56 -1.20; Cu 3.76 0.62 -1.20; N -1.70 2.93 2.27; N 3.39 0.01 2.27; N -1.69 -2.94 2.27; Cu -3.87 0.83 -1.18; Cu -2.56 1.48 -3.31; Cu 2.56 1.48 -3.31; Cu 0.00 -2.96 -3.31; Ti -2.53 1.46 3.49; Ti 2.53 1.46 3.49; Ti 0.00 -2.92 3.49; Ti 0.00 2.92 3.50; Ti 2.53 -1.46 3.50; Ti -2.53 -1.47 3.50; Ti 4.18 -1.46 1.11; Ti 4.23 1.49 1.11; N -4.20 1.46 2.28; N -4.22 -1.47 2.28; Cu 1.28 3.60 -3.26; Cu -3.76 -0.70 -3.26; Cu 2.49 -2.91 -3.26; N -0.84 1.46 4.76; N 1.69 0.00 4.76; N -0.84 -1.46 4.76; Cu -1.25 3.66 -3.28; Cu 3.80 -0.75 -3.28; Cu -4.93 -1.44 -1.18; Cu 0.00 0.00 -5.35; N 1.68 2.92 4.76; N 1.68 -2.92 4.76; N -3.37 0.00 4.76; Cu 1.26 2.18 -5.35; Cu -2.52 0.00 -5.35; Cu -1.27 2.19 -5.35; Cu 1.26 -2.19 -5.35; Cu -1.26 -2.20 -5.35; Cu 2.53 0.00 -5.35; Ti 5.06 0.00 3.48; Ti -5.06 0.00 3.49; Cu 5.04 1.47 -3.28; Ti 0.84 -1.46 6.03; Ti 0.84 1.45 6.03; Ti -1.68 0.00 6.03; Cu -6.36 0.61 -1.19; N 4.21 1.46 4.76; N 4.21 -1.46 4.76; Ti 6.76 -0.04 1.11; Cu 0.01 4.37 -5.34; Cu -3.79 -2.18 -5.34; Cu 3.78 -2.19 -5.34; Ti 3.37 0.00 6.03; Ti -1.69 -2.92 6.03; Ti -1.69 2.92 6.03; N -6.75 0.01 2.28; N 0.00 0.00 7.27; Cu -5.06 0.00 -5.32; Cu 5.06 0.00 -5.33; Ti -4.21 1.46 6.03; Ti -4.22 -1.46 6.03; Cu 0.00 -1.46 -7.40; Cu 1.26 0.73 -7.40; Cu -1.27 0.73 -7.40; N 2.53 -1.46 7.22; N -2.53 -1.46 7.22; N 0.00 2.92 7.22; N 0.00 -2.92 7.26; N 2.53 1.46 7.26; N -2.53 1.46 7.26; Cu 0.00 2.92 -7.40; Cu 2.53 -1.46 -7.40; Cu -2.53 -1.46 -7.40; N 6.74 0.00 4.76; Cu -3.80 0.73 -7.39; Cu 3.79 0.73 -7.40; Ti 1.70 -0.03 8.41; Ti -0.88 -1.46 8.41; Ti -0.83 1.49 8.41; N 5.06 0.00 7.27; N -5.06 0.00 7.27; Ti -6.74 0.00 6.03; Ti 1.70 -2.89 8.41; Ti 1.65 2.92 8.41; Ti -3.36 -0.03 8.41; Cu 5.05 -1.46 -7.40; Cu -5.06 -1.46 -7.39; Ti 4.18 -1.46 8.41; Ti 4.23 1.49 8.41; Cu 1.26 -0.74 -9.45; Cu 0.00 1.46 -9.46; Cu -1.27 -0.73 -9.46; Cu -6.32 0.73 -7.40; Cu 6.32 0.72 -7.40; Cu 2.53 1.46 -9.46; Cu -2.53 1.46 -9.46; Cu 0.00 -2.92 -9.46; Cu -1.27 3.64 -9.45; Cu 3.79 -0.72 -9.45; Cu -2.52 -2.92 -9.45; Cu -3.80 -0.74 -9.45; Ti 6.76 -0.03 8.41; Cu 0.13 -1.46 10.69; Cu 1.19 0.85 10.69; Cu -1.33 0.61 10.69; Cu -5.05 1.46 -9.45; Cu 2.53 -1.46 10.61; Cu -2.53 -1.46 10.61; Cu 0.00 2.92 10.61; Cu 3.73 0.61 10.69; Cu -1.34 -3.53 10.69; Cu -2.40 2.92 10.69; Cu -3.86 0.85 10.69; Cu -6.32 -0.73 -9.45; Cu 0.00 0.00 -11.51; Cu 2.50 -0.01 -11.51; Cu -1.26 -2.16 -11.51; Cu -1.24 2.17 -11.51; Cu 1.27 2.22 -11.51; Cu 1.28 -2.21 -11.51; Cu -2.56 -0.01 -11.51; Cu -4.92 -1.46 10.69; Cu 3.80 -2.16 -11.51; Cu 3.81 2.17 -11.51; Cu -6.39 0.61 10.69; Cu -5.06 0.00 -11.51; Cu 5.06 0.00 -11.51; Cu 7.55 -0.01 -11.51"}, "run_times": ["relaxations with the learned potential PET-MAD, which propose the guest's sites, 3 runs (108 to 147 atoms): 90 to 175 s each on 16 vCPUs (AMD EPYC, Intel Xeon).", "r²SCAN relaxation, 14 runs (108 to 148 atoms): 102 to 1,067 s each on 8 vCPUs (AMD EPYC, Intel Xeon).", "r²SCAN single point, with a search for lower electronic states, in the DFT code, 12 runs (108 to 148 atoms): 39 to 203 s each on one H200.", "PBEsol stresses of the perfect crystal, for its lattice, in the DFT code (1 atoms): 4 s on 16 vCPUs (AMD EPYC).", "PBEsol single point, with a search for lower electronic states, in the DFT code, 7 runs (108 to 148 atoms): 24 to 110 s each on one H200.", "RPBE stresses of the perfect crystal, for its lattice, in the DFT code (1 atoms): 5 s on 16 vCPUs (AMD EPYC).", "RPBE single point, with a search for lower electronic states, in the DFT code, 7 runs (108 to 148 atoms): 29 to 109 s each on one H200.", "r²SCAN single point, with a search for lower electronic states, in the DFT code (147 atoms): 1,185 s on 16 vCPUs (AMD EPYC).", "r²SCAN relaxation, 6 runs (147 to 148 atoms): 30 to 44 s each on one H200.", "r²SCAN relaxation, in which at least one calculation stopped for want of memory: 535 s on 16 vCPUs (AMD EPYC)."]}